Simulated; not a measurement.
{"formula": "Mn3Fe2RhAs3", "space_group": "Amm2", "property": "magnetic ground state among collinear orders", "method": {"name": "r²SCAN", "program": "dft", "known_error": "On metals of V to Ni other than oxides and halides in our tests, it told rightly whether a magnet has a net moment or is an antiferromagnet in 82 of 96, made strong magnets' net moments 14% too large on average, and gave moments to 13 of 22 that have no magnetic order. Its competing phases and elements may have used any of our builds. Put on one zero, their energies agreed within 0.13 meV per atom in nine of ten, but about one magnetic run in fifty ended in another state."}, "notes": ["The moments are spins alone, and a site's is that within a sphere whose radius is about 0.4 of its atom's shortest bond.", "A label such as Mn1 counts that element's sites, in the structure's order.", "The polarisation is averaged over about 0.1 eV.", "Moments that are too large can reverse the polarisation's sign, as they do in iron.", "r²SCAN puts the magnetic metals Cr, Fe and Co too low in energy beside many of their compounds, so one that has been made can seem unstable, most of all where that element is among its competing phases.", "In our tests r²SCAN made most magnetic metals' net moments too large, a few by over half. A weak moment can be several times too large, and even a large one may not be real.", "r²SCAN's large moments on Mn made several metals' volumes over 5% too large in our tests."], "caution": "Some of these results are doubtful; see the notes after them.", "values": {"magnetic_order": "ferromagnetic", "kind_of_order_is_decided_in_this_method": true, "net_moment_μB_per_formula_unit": 14.48, "magnetisation_T": 1.35, "site_moments_μB": {"Mn1": 3.6, "Mn2": 3.66, "Fe": 1.93, "As1": -0.07, "As2": -0.11}, "spin_polarisation_at_fermi_level_percent": 11, "list_of_orders": [{"order": "parallel spins", "energy_meV_per_magnetic_atom": 0}, {"order": "spins opposed in none of the Fe–Mn2 pairs at 2.75 Å, none of the Fe–Mn1 pairs at 2.82 Å, none of the Fe–Fe pairs at 2.86 Å and all of the Fe–Mn2 pairs at 2.89 Å (2.4 μB on Fe)", "energy_meV_per_magnetic_atom": 59}, {"order": "spins opposed in none of the Fe–Mn2 pairs at 2.75 Å, all of the Fe–Mn1 pairs at 2.82 Å, none of the Fe–Fe pairs at 2.86 Å and all of the Fe–Mn2 pairs at 2.89 Å (2.3 μB on Fe)", "energy_meV_per_magnetic_atom": 75}, {"order": "spins opposed in all of the Fe–Mn2 pairs at 2.75 Å, none of the Fe–Mn1 pairs at 2.82 Å, none of the Fe–Fe pairs at 2.86 Å and none of the Fe–Mn2 pairs at 2.89 Å (2.4 μB on Fe)", "energy_meV_per_magnetic_atom": 79}, {"order": "Fe opposed to Mn (spins opposed in all of the Fe–Mn2 pairs at 2.75 Å, all of the Fe–Mn1 pairs at 2.82 Å, none of the Fe–Fe pairs at 2.86 Å and all of the Fe–Mn2 pairs at 2.89 Å)", "energy_meV_per_magnetic_atom": 103}]}, "structure": {"cell": {"a": 3.463, "b": 11.145, "c": 6.496}, "sites": [["Mn", "2a", 0, 0, 0], ["Mn", "4d", 0, 0.2077, 0.4085], ["Fe", "4e", 0.5, 0.1282, 0.7375], ["Rh", "2b", 0.5, 0, 0.3513], ["As", "2a", 0, 0, 0.614], ["As", "4e", 0.5, 0.1676, 0.1063]], "relaxed_in": "r²SCAN", "starting_structure": "a calculated one, made by putting other elements into a structure from the Materials Project or the Crystallography Open Database and relaxing it with the learned potential PET-OMat"}, "ground_state": {"method": "r²SCAN", "program": "dft", "energy_above_hull_meV_per_atom": 57}, "notes_on_the_results": {"notes": ["By their coarse meshes of k-points, the list's energies can be several meV off.", "This is the lowest state found from 23 collinear starts. The list's distances and energies, per Mn or Fe atom, are from rougher runs with fewer k-points, on the structure relaxed from parallel spins. With the two compared states relaxed and with the full k-points, the best other state (spins opposed in none of the Fe–Mn2 pairs at 2.75 Å, all of Fe–Mn1 at 2.82 Å, none of Fe–Fe at 2.86 Å and all of Fe–Mn2 at 2.89 Å) lies 16.3 meV per Mn or Fe atom higher. The list leaves out further states, from +86 up.", "The best other state, which lay at +75 meV per Mn or Fe atom in the rougher runs, has relaxed into a structure that differs from the ground state's by a strain of up to 5.5% and shifts of up to 0.11 Å. A start with parallel spins that is relaxed from there reaches no clearly lower form."]}}